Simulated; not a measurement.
{"formula": "Pd6CuIn3", "space_group": "P2_1/m", "property": "electric field gradients and quadrupole couplings", "method": {"name": "r²SCAN", "program": "our DFT code", "known_error": "In our tests on 74 crystals, 83 quadrupole couplings of various elements lay typically 10% from the measured ones, and within 25% four times in five, though small ones can be far off."}, "notes": ["The gradients are for atoms at rest. Vzz is the tensor's principal value of largest size. A coupling is the size of eQVzz/h, for the isotope's tabulated quadrupole moment Q (Stone, IAEA, INDC(NDS)-0833, 2021). A site's number counts its element's sites in the structure's order.", "Spin–orbit coupling is left out, which can move the gradients at and beside In. In our tests it moved some heavy elements' by next to nothing, and Bi's in Bi₂Se₃ by over half."], "caution": "Some of these results are doubtful; see the notes after them.", "values": {"sites": {"Pd1": {"Vzz_1e21_V_per_m2": 2.74, "asymmetry": 0.25, "isotope": "105Pd", "quadrupole_coupling_size_MHz": 43.7, "highest_NQR_line_MHz": 13.0}, "Pd2": {"Vzz_1e21_V_per_m2": 3.62, "asymmetry": 0.05, "isotope": "105Pd", "quadrupole_coupling_size_MHz": 57.8, "highest_NQR_line_MHz": 17.3}, "Pd3": {"Vzz_1e21_V_per_m2": -1.49, "asymmetry": 0.55, "isotope": "105Pd", "quadrupole_coupling_size_MHz": 23.9, "highest_NQR_line_MHz": 6.79}, "Pd4": {"Vzz_1e21_V_per_m2": -1.5, "asymmetry": 0.25, "isotope": "105Pd", "quadrupole_coupling_size_MHz": 23.9, "highest_NQR_line_MHz": 7.07}, "Pd5": {"Vzz_1e21_V_per_m2": -2.31, "asymmetry": 0.28, "isotope": "105Pd", "quadrupole_coupling_size_MHz": 36.8, "highest_NQR_line_MHz": 10.9}, "Pd6": {"Vzz_1e21_V_per_m2": 2.59, "asymmetry": 0.64, "isotope": "105Pd", "quadrupole_coupling_size_MHz": 41.3, "highest_NQR_line_MHz": 11.6}, "Cu": {"Vzz_1e21_V_per_m2": 1.61, "asymmetry": 0.48, "Vzz_axis": "towards a neighbouring In", "isotope": "63Cu", "quadrupole_coupling_size_MHz": 8.57, "highest_NQR_line_MHz": 4.45}, "In1": {"Vzz_1e21_V_per_m2": 1.57, "asymmetry": 0.09, "isotope": "115In", "quadrupole_coupling_size_MHz": 29.3, "highest_NQR_line_MHz": 4.89}, "In2": {"Vzz_1e21_V_per_m2": -3.23, "asymmetry": 0.82, "isotope": "115In", "quadrupole_coupling_size_MHz": 60.2, "highest_NQR_line_MHz": 9.47}, "In3": {"Vzz_1e21_V_per_m2": 2.11, "asymmetry": 0.87, "isotope": "115In", "quadrupole_coupling_size_MHz": 39.5, "highest_NQR_line_MHz": 6.15}}}, "structure": {"cell": {"a": 7.504, "b": 4.628, "c": 9.955, "beta": 112.08}, "sites": [["Pd", "2e", 0.0153, 0.25, 0.1775], ["Pd", "2e", 0.0146, 0.25, 0.6795], ["Pd", "2e", 0.237, 0.25, 0.483], ["Pd", "2e", 0.4326, 0.25, 0.2959], ["Pd", "2e", 0.6098, 0.25, 0.0773], ["Pd", "2e", 0.8046, 0.25, 0.8634], ["Cu", "2e", 0.6214, 0.25, 0.5776], ["In", "2e", 0.2029, 0.25, 0.9873], ["In", "2e", 0.4257, 0.25, 0.7768], ["In", "2e", 0.8376, 0.25, 0.3865]], "relaxed_in": "r²SCAN", "starting_structure": "a calculated one from the Alexandria database"}, "ground_state": {"method": "r²SCAN", "program": "our DFT code", "energy_above_hull_meV_per_atom": 58, "magnetic_order": "none"}, "notes_on_the_results": {"notes": ["By Löwdin's projections, Cu's d orbitals hold 9.79 electrons, and dxy + dx²−y² − (dxz + dyz)/2 − dz² is +0.02, with z along the axis of Vzz. These counts move charge from anions to cations, so they compare only between sites with like neighbours, and to about 0.03 electron. A positive imbalance makes Vzz more positive, but uneven p orbitals, which aren't counted, often outweigh it.", "The gradient at Pd1, Pd2, Pd3, Pd4, Pd5 and Pd6 is what is left of large parts that cancel. In our repeats of gradients over 0.3 × 10²¹ V/m² that passed our other checks, our DFT code's and VASP's sizes differed by over a quarter at 3 of 36 sites of Pd and 12 of 55 of Pt.", "At Pd1, Pd2, Pd3, Pd4, Pd5, Pd6, In1, In2 and In3, a coarser mesh of k-points may change the gradient by up to a quarter, or by 0.04 × 10²¹ V/m² where it is small.", "Where the asymmetry is near 1, Vzz's sign and axis say little."]}, "run_times": {"this_property": ["Our DFT code, r²SCAN single point with electric field gradients, 2 runs (20 atoms): 21 s (288 k-points) and 43 s (630 k-points) on 16 vCPUs (AMD EPYC).", "Our DFT code, r²SCAN single point (20 atoms, 288 k-points): 32 s on 16 vCPUs (AMD EPYC).", "Together these used 26 vCPU-minutes."]}}